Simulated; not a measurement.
{"formula": "Y3MgZn8", "space_group": "R3m", "property": "plasma frequency and Fermi velocity", "method": {"name": "r²SCAN", "program": "The DFT code and BoltzTraP2 26.3.1", "known_error": "In our tests on 28 metals, its plasma frequencies missed the measured ones by 13% in the median and were mostly too high, most of all in the magnets Fe and FeSn, at 1.7 and 2.6 times the measured."}, "notes": ["BoltzTraP2 interpolated the bands from 1794 irreducible k-points. The sums over the Fermi surface are at 300 K, without spin–orbit coupling. The plasma frequency is Drude's, unscreened. All electrons are taken to have one mean free path λ, which isn't calculated. Correlations that make electrons heavier are left out."], "structure": {"cell": {"a": 5.363, "c": 26.388}, "sites": [["Y", "3a", 0, 0, 0], ["Y", "3a", 0, 0, 0.1258], ["Y", "3a", 0, 0, 0.5062], ["Mg", "3a", 0, 0, 0.6293], ["Zn", "3a", 0, 0, 0.3154], ["Zn", "3a", 0, 0, 0.8149], ["Zn", "9b", 0.1658, 0.8342, 0.3978], ["Zn", "9b", 0.1656, 0.8344, 0.8985]], "relaxed_in": "r²SCAN", "starting_structure": "a calculated one from the Alexandria database"}, "values": {"plasma_frequency_eV": 3.36, "rms_fermi_velocity_1e5_m_per_s": 4.49, "resistivity_times_mean_free_path_1e-16_ohm_m2": 20.7, "lowest_plasma_frequency_eV": 2.61, "highest_plasma_frequency_eV": 3.67, "resistivity_times_mean_free_path_along_best_axis_1e-16_ohm_m2": 17.5, "resistivity_times_mean_free_path_along_worst_axis_1e-16_ohm_m2": 33.1}, "ground_state": {"method": "r²SCAN", "program": "dft", "energy_above_hull_meV_per_atom": 57, "magnetic_order": "none"}, "notes_on_the_results": {"notes": ["The plasma frequency is 3.67 eV in the ab plane and 2.61 along c, with a root mean square of 3.36. On their own k-mesh, these sums have 0.39 states per eV and atom at the Fermi level.", "The resistivity times λ is 17.5 × 10⁻¹⁶ Ω m² in the ab plane and 33.1 along c, with a harmonic mean of 20.7."]}, "run_times": {"this_property": ["r²SCAN single point with band energies (12 atoms, 242 k-points, bands at 48 k-points): 31 s on 4 vCPUs (AMD EPYC).", "r²SCAN single point with band energies, 8 runs (12 atoms, 242 k-points): from 13 s (bands at 98 k-points) to 1.7 min (bands at 1,794 k-points) on 16 vCPUs (AMD EPYC), summing to 5.2 min.", "BoltzTraP2, band interpolation and Boltzmann transport, 5 runs (12 atoms, 7 bands): from 4 s (48 irreducible k-points) to 22 s (1,794 irreducible k-points) on 4 vCPUs (AMD EPYC), summing to 40 s.", "Together these used 88 vCPU-minutes."]}}